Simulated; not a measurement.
{"formula": "Pa6NpN12", "space_group": "R-3", "property": "altermagnetism and spin splitting", "method": {"name": "r²SCAN", "program": "dft", "known_error": "Its classing of a given order agreed with a second analysis for all 137 antiferromagnets in our tests, so it is as sure as the calculated order and structure."}, "notes": ["In the calculated order, spins are opposed in all of the Np–Np pairs at 6.60 Å and in none at 8.56 Å. The real crystal's pattern can be another.", "The values leave out spin–orbit coupling.", "The remaining notes are on the crystal's structure and ground state.", "Few compounds of Pa have been made, so a missing competing phase is likelier than usual.", "A partly filled 5f shell has several states in r²SCAN, and a calculation can end in one that is up to 0.1 eV per atom above the lowest, with another gap and another ranking of the magnetic orders.", "The moments on neptunium are the spins alone, without the orbital moment, which opposes the spin and is usually as large or larger. The real moments on neptunium, and their order, may be quite different, or they may vanish.", "r²SCAN puts the filled 5f levels of neptunium too high and the empty ones too low, so the real gap may be much wider than r²SCAN's.", "With spin–orbit coupling a gap in r²SCAN is usually too narrow, so it needn't be nearer the real one than the gap without.", "r²SCAN can choose the wrong magnetic order, or give one to a crystal that really has none."], "caution": "The crystal's structure or ground state is in some doubt; see the notes after the results.", "values": {"is_altermagnet": false, "largest_spin_moment_within_a_sphere_μB": 1.11}, "structure": {"cell": {"a": 10.048, "c": 9.432}, "sites": [["Pa", "18f", 0.0477, 0.2558, 0.6558], ["Np", "3a", 0, 0, 0], ["N", "18f", 0.0329, 0.2252, 0.4005], ["N", "18f", 0.0401, 0.2075, 0.895]], "relaxed_in": "r²SCAN", "starting_structure": "a calculated one from the Alexandria database"}, "ground_state": {"method": "r²SCAN", "program": "dft", "energy_above_hull_meV_per_atom": 0, "magnetic_order": "antiferromagnetic"}, "notes_on_the_results": {"notes": ["It isn't an altermagnet, since a translation takes one spin's atoms to the other's, which makes the two spins' bands the same at every k-point. None of the orders that were searched is one.", "The remaining notes are on the crystal's structure and ground state.", "The ground state's band edges weren't searched for again with spin–orbit coupling, so its gap with that may be too wide."]}}